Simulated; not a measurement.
{"formula": "SrSnO3", "space_group": "I4/mcm", "property": "point defect", "of": {"defect": "La on Sr's site"}, "method": {"name": "r²SCAN supercell at one k-point, searched from several starting structures in PBEsol, corrected for its size, and set against HSE06's band edges", "program": "VASP 6.6.1, with our DFT code for the band edges and the permittivity, and pydefect 0.10.1 for the correction", "known_error": "Twenty donors' levels were 0.15 eV from measured ones on average, but the seven deeper than 0.1 eV were 0.4 off and the worst 1.4; formation energies were 0.5 eV off for Schottky and Frenkel pairs, nearly all in halides, and a like calculation of neutral oxygen vacancies was 0.8 eV off."}, "notes": ["Charges from +1 to −1 were calculated, in a supercell of 60 atoms whose images lie 9.9 Å apart. There, at one mean-value k-point, away from Γ, VASP relaxed eight defect structures with PBEsol, and then, with r²SCAN, the best at each charge that the defect held. A relaxation stops, often at its first step in the second functional, once it is predicted to gain under 4 meV more in the first or 8 meV in the second, and that gain is counted. One that runs out of steps may have up to 50 meV left. The size correction (after Kumagai and Oba) uses a static permittivity of 15.2 to 18.8 by axis.", "The remaining notes are on the crystal's structure and ground state.", "A real form can lie above another if it is made at high pressure or temperature. DFT can also misrank two forms, as r²SCAN puts rutile above anatase, and hcp Co above bcc.", "The gap in r²SCAN is typically 20 to 30% too narrow, by our tests."], "caution": "Some of these results are doubtful; see the notes after them.", "structure": {"cell": {"a": 5.675, "c": 8.225}, "sites": [["Sr", "4b", 0, 0.5, 0.25], ["Sn", "4c", 0, 0, 0], ["O", "4a", 0, 0, 0.25], ["O", "8h", 0.1979, 0.6979, 0]], "relaxed_in": "r²SCAN", "starting_structure": "a calculated one from the Materials Project"}, "values": {"host_band_gap_eV": 3.48, "stable_charges": [1, 0], "transition_levels": [{"charges": "+1/0", "above_valence_band_eV": 3.46, "below_conduction_band_eV": 0.01, "kind": "shallow donor"}], "formation_energy_with_fermi_level_at_valence_band_top_eV": {"+1": -3.05, "0": 0.42}, "formation_energy_with_fermi_level_in_mid_gap_eV": -1.31, "growth_for_these_energies": {"favours_the_defect": "most", "chemical_potentials_from_elements_at_0_K_eV": {"La": -4.56, "Sr": -3.02}, "in_equilibrium_with": ["elemental Sn", "solid Sr₃Sn₂O₇ from the Materials Project", "solid La₂Sn₂O₇ from the Materials Project"]}}, "ground_state": {"method": "r²SCAN", "program": "our DFT code", "energy_above_hull_meV_per_atom": 7, "magnetic_order": "none"}, "notes_on_the_results": {"notes": ["Aligned by the mean electrostatic potential, HSE06's valence-band top lies 0.82 eV below r²SCAN's, and its conduction-band bottom 0.09 eV above r²SCAN's, whose gap is 2.57 eV with the supercell's settings. These values leave out spin–orbit coupling, which hardly changes the ground state's gap. Unless it is said below, a deep level stays put while those edges move, so its depth changes by that edge's shift.", "The level (+1/0) is shallow: no deeper state of its electron was found by a search that began in PBEsol, and a hydrogen-like model with a calculated band mass of 0.31 free-electron masses binds it by roughly 0.014 eV.", "At a charge of +1, it has 9 O at 2.44 to 2.99 Å, where Sr had 8 O at 2.60 to 2.84 Å.", "Where La has a partly filled d or f shell, its levels are less sure, since r²SCAN misplaces such a shell. At a charge of −1 the extra electrons spread widely from each of the search's usual starting structures that settled in PBEsol, whose conduction band lies too low. So four distorted starting structures were relaxed again at a k-point where that band lies 1.05 eV higher. None gave a settled structure with those electrons localised in the gap. A DX centre isn't ruled out.", "O₂ is taken as no richer than at 1000 K and 1 bar, and all else is at 0 K. With the Fermi level less than 3.05 eV above the valence-band top its energy is below zero, so it would form until it had pushed the Fermi level back.", "Only the nearest neighbours are listed, so longer bonds may be left out. HSE06 often makes so wide a gap too narrow, by a few tenths of an eV or, in the widest, by over 2 eV, so levels may lie further from one edge or both than is given, and one just inside the true gap may be missed. The edges' error also passes into the formation energies of charged states, and of those with a shallow or localised carrier.", "The remaining notes are on the crystal's structure and ground state.", "The crystal lies 7 meV per atom above another structure of this formula, a measured one (COD 9014162) in space group Pnma."]}, "run_times": {"this_property": ["Our DFT code, HSE06 single point with band energies (10 atoms, 75 k-points, bands at 3 k-points): 27 s on 16 vCPUs (AMD EPYC).", "Our DFT code, r²SCAN single point with band energies (10 atoms, 5×5×5 k-mesh, bands at 4 k-points): 6 s on 4 vCPUs (AMD EPYC).", "Our DFT code, r²SCAN DFPT Γ-point phonons, permittivity and Born charges with their ground state (10 atoms, 5×5×5 k-mesh, further k-points of its own for the field's response): 19 s on 16 vCPUs (AMD EPYC).", "pydefect, finite-size charge corrections, 7 runs: 2 to 3 s each on 4 vCPUs (AMD EPYC), summing to 20 s.", "Its runs, timed or not, include those on the perfect crystal, and any on an element, but not those behind its hull of competing phases."]}}